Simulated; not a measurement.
{"title": "A matched pair for the selective deposition of Ru: Ru(tmm)(CO)₃, with no inhibitor, on Ru(0001) and on hydroxylated SiC", "precursor": "Ru(tmm)(CO)₃ [tricarbonyl(trimethylenemethane)ruthenium]", "co-reactant": "H₂ [hydrogen]", "series": ["Selective deposition: each precursor, with no inhibitor, on two surfaces. The first is bare Ru(0001), and the second is 4H-SiC(0001), with one OH on each top Si atom", "Selective deposition: Ru(tmm)(CO)₃ [tricarbonyl(trimethylenemethane)ruthenium], with no inhibitor, on two surfaces. The first is bare Ru(0001), and the second is each member in turn"], "method": "Plane-wave PAW DFT, on periodic slabs. Learned potentials quenched any glass and proposed the poses and paths, and r²SCAN+rVV10 refined the lowest, so it gives the structures, bond lengths and charges. The other functionals' energies are single points on those structures, with hybrids only where the slab has a gap. A lower pose or path may exist, and only a few sorts of first reaction were searched.", "known_errors": "Such calculations failed our test of whether they predict a measured selectivity. A kinetic rule, which we fixed beforehand, turned their energies into a call of growth on one surface, on the other, or with no selectivity. It was right for 22 of 50 published cases (44%), where always saying “no selectivity” is right for 25. Of the 25 selective cases it got 6 and had 3 backwards, and it called 9 of the other 25 selective. Where all the functionals agreed it was right for 19 of 38. On 24 further cases it got 11, as does that same guess. This tests the slabs, the energies and that rule together, and says nothing of any one energy's accuracy. The simpler comparisons of rates that are given here weren't tested themselves, and neither they nor the methods' agreement should be read as a forecast of whether or where a film grows. Each surface is one small, ideal patch, which is taken to stay as it is. A rate is that of the most reactive site that was found, however scarce, so a face with few such sites can seem as reactive as one with many. Steps, grain boundaries, dirt, later reactions, the precursor's decomposition in the gas and the growth of nuclei are left out, so a ratio of first steps' rates isn't a film's selectivity. This method's transition states missed our check against measurements: r²SCAN+rVV10 put 18 of 19, mostly of small molecules on silicon and metals, lower against the gas than experiments do, and was off by 0.38 eV on average (76% of their mean size, or 3.7 decades in a rate at 250 °C), and rev-vdW-DF2 by 0.30 eV (59%). A second check judged r²SCAN+rVV10's mean errors by pass marks that we fixed beforehand. Its measurements are mostly of small molecules, and its desorptions mostly of weakly bound ones, near 200 K. The 55 free-energy barriers to desorption from metals were 22% off, mostly too high, which passes, but is no better than guessing one value for all (rev-vdW-DF2 was 30% off, mostly too low, and misses). Without Au and Ag r²SCAN+rVV10's error is 32%, which would miss. The 31 on bare oxides and graphite were 18% off, which passes (rev-vdW-DF2 was 29% off, and misses). The 20 prefactors of desorption were 1.5 decades off, mostly too high, which only just passes, but is no better than guessing one value for all. The 16 free-energy barriers to a first reaction on metals were 26% off, mostly too low, which misses (rev-vdW-DF2 was 26% off, mostly too low, and misses). The 14 free-energy barriers to a layer's decomposition on metals were 51% off, mostly too high, which misses, and is no better than guessing one value for all (rev-vdW-DF2 was 50% off, and misses). The worst was four times too high, in a perfect layer that left its fragments no free site, and 3 more layers gave no value. The 10 chances that a precursor reacts at a collision were 4.2 decades off, too high in 8, which misses, and is no better than guessing one value for all (rev-vdW-DF2 was 4.0 decades off, too high in 8, and misses). About half of those references are our estimates from the dose that saturates a face, whereas the calculation is for its best site. The 12 chances that H₂ or CH₄ reacts at a collision with a metal were 1.6 decades off, too high in 12, which passes (rev-vdW-DF2 was 1.0 decades off, too high in 10, and passes). The 43 full layers' densities were 27% off, which misses. On metals the outcome was right for 42 of 43 molecules that react on heating, and 18 of 27 that leave whole, which misses. Another 5 of its slowest cases hadn't ended. No rate was checked for a precursor of Mo, Ru or Hf, on a native oxide, or for any precursor on a layer.", "definitions": "Energies are electronic ones, in eV, with no zero-point term. A binding energy, a top and a reaction energy count from the surface and the molecule apart, and are negative where they lie lower. A reaction's top is its highest saddle, or what stands in for one, and its products may lie higher still. Its barrier is that top above the whole molecule's bound state, as it's given. No barrier was searched between that state and the gas or a path's start, so the desorption barrier is taken as the binding's size. A reaction's values are those of the site where its path was followed, and its product may lie lower at another. A table of the fastest reaction's rates takes each method's own fastest at each temperature. A star marks what is bound to the surface, and ·H a molecule or ligand that has taken up a hydrogen.", "rates": {"about": "Rates are by transition-state theory, from each named method's energies on r²SCAN+rVV10's structures, with a value for each temperature. The spread is the range of the methods' logarithms. rev-vdW-DF2 and optB88-vdW are close kin, so their agreement shows little. Gases are ideal, with their translation, rigid rotation, symmetry number and spin. Calculated vibrations are r²SCAN+rVV10's harmonic ones, of the whole molecule and of the surface's light atoms that it engages. A small imaginary one counts as real, and any under 50 cm⁻¹ is raised to that. Estimated vibrations come from a rule of ours, which turns a gas's rigid motions into soft vibrations and is fitted to calculated ones, so their prefactors are only typical ones. On 919 calculated states, most of them outside that fit, it misses the free energy's thermal part by 12% on average (about 13-fold in a rate at 280 °C), and by far more with bulky ligands, so it's shifted to match a like calculated state where there is one. Every site is taken to cover 0.2 nm², to match the calculated one, to ignore its neighbours and to trap each molecule that strikes it while it's empty. Desorption follows from that by detailed balance. “At once” marks a constant over kT/h, about 10¹³ s⁻¹, where this theory fails and no spread is given. A reaction's rate is how fast an unreacted site is converted for good, if that were its only reaction. A product can fall back until its by-product leaves, or until a further step uses it up, which is assumed to take a second. Only the time that a site spends unreacted is counted, so a rate can exceed that step's. An H atom that splits off an arriving molecule on a metal is assumed not to return. The rate includes the wait for a molecule, so it can't exceed the collisions, and methods that all reach that limit may still differ on the barrier. Tunnelling, other conformers and a weakly bound molecule's free gliding are left out, so the spread isn't the whole error. These are single steps on an ideal face, and not rates of growth.", "celsius": [150, 250, 350], "pressures_Pa": {"precursor": 10, "co-reactant": 100}}, "surfaces": {"Ru(0001)": {"is": "bare Ru(0001)", "work_function_eV": {"r²SCAN+rVV10": 5.15}}, "hydroxylated SiC": {"is": "4H-SiC(0001), with one OH on each top Si atom", "note": "The full, ordered layer is an idealised ending. It ends on a hexagonally stacked bilayer, which is one of this polytype's two sorts of terrace.", "slab's_band_edges_from_the_vacuum_eV": {"r²SCAN+rVV10": {"highest_filled": -5.78, "lowest_empty": -3.0}, "HSE06-D3(BJ)": {"highest_filled": -6.28, "lowest_empty": -2.91}}}}, "precursor_on_the_clean_surfaces": {"Ru(0001)": {"cell": "1.01 nm², 64 atoms before the gas, 3×3 k-points and 540 eV", "doubts": ["Some of these results are doubtful; see the notes after them."], "whole_molecule": {"held_by": "10 bonds between its C and the face's Ru, 3 bonds between its Ru and the face's Ru and 1 bond between its O and the face's Ru", "shortest_distances_Å": {"its C to the face's Ru": 2.0, "its Ru to the face's Ru": 2.66, "its O to the face's Ru": 2.19}, "its_most_stretched_bond": "Ru–C, by 61%", "bader_charge_of_the_bound_molecule_e": -1.39, "binding_energy_eV": {"r²SCAN+rVV10": -4.17, "rev-vdW-DF2": -3.54, "optB88-vdW": -3.2, "spread": "0.97 eV (23%)"}, "vibrations": "calculated", "desorption": {"log10_prefactor_per_second_at_250_C": 18.9, "log10_rate_constant_per_second": {"r²SCAN+rVV10": [-32.3, -22.5, -15.8], "rev-vdW-DF2": [-24.7, -16.3, -10.7], "optB88-vdW": [-20.7, -13.1, -8.0], "spread": [11.6, 9.4, 7.8]}}}, "fastest_reaction_by_r²SCAN+rVV10_at_250_C": {"equation": "Ru(tmm)(CO)₃ → C₇H₅O₃Ru* + H*, by C–H scission", "doubts": ["Its top is the highest structure on the lowest way through all that DFT's search calculated, and may be no true saddle.", "Some of these results are doubtful; see the notes after them."], "sort": "scission of one of its C–H bonds", "lengths_at_its_top_Å": {"C–H, parting": 1.57}, "bader_charge_of_the_gas's_atoms_at_its_end_e": -1.74, "barrier_eV": {"r²SCAN+rVV10": 0.26, "rev-vdW-DF2": 0.26, "optB88-vdW": 0.31, "spread": "0.05 eV (19%)"}, "top_eV": {"r²SCAN+rVV10": -3.91, "rev-vdW-DF2": -3.27, "optB88-vdW": -2.89, "spread": "1.02 eV (26%)"}, "reaction_energy_eV": {"r²SCAN+rVV10": -4.55, "rev-vdW-DF2": -3.88, "optB88-vdW": -3.49, "spread": "1.06 eV (23%)"}, "vibrations": "calculated", "log10_prefactor_per_second_at_250_C": 13.1, "notes_on_the_results": {"doubts": ["An approximate top stands in for its transition state, so its rate is rough."]}}, "log10_rate_of_the_fastest_reaction_per_site_per_second": {"r²SCAN+rVV10": [4.2, 4.2, 4.1], "rev-vdW-DF2": [4.2, 4.2, 4.1], "optB88-vdW": [4.2, 4.2, 4.1], "spread": [0.0, 0.0, 0.0]}, "other_reactions": [{"equation": "Ru(tmm)(CO)₃ → Ru(tmm)(CO)₂* + CO*", "doubts": ["Some of these results are doubtful; see the notes after them."], "r²SCAN+rVV10": {"top_eV": -3.94, "reaction_energy_eV": -4.26}, "notes_on_the_results": {"doubts": ["At 250 °C its product mostly falls back.", "Its top has no imaginary vibration among the atoms that were moved, so it's very flat, or needs more of the face to move.", "Its reaction energy is that of a lower form of the product, to which no way was calculated."]}}], "notes_on_the_results": {"doubts": ["The bound molecule has a bond far longer than in the gas (Ru–C, by 61%), so it's only loosely called whole. Its binding, and the barriers that count from it, are those of a molecule that has already opened or partly come apart."]}}, "hydroxylated SiC": {"cell": "0.98 nm², 132 atoms before the gas, 1×1 k-points and 540 eV", "whole_molecule": {"held_by": "no bond or hydrogen bond, going by distances", "shortest_distances_Å": {"its O to the face's H": 2.35}, "bader_charge_of_the_bound_molecule_e": 0.0, "binding_energy_eV": {"r²SCAN+rVV10": -0.5, "rev-vdW-DF2": -0.39, "optB88-vdW": -0.59, "HSE06-D3(BJ)": -0.5, "ωB97M-V": -0.53, "spread": "0.20 eV (40%)"}, "vibrations": "calculated", "desorption": {"log10_rate_constant_per_second": {"r²SCAN+rVV10": [12.3, "at once", "at once"], "rev-vdW-DF2": ["at once", "at once", "at once"], "optB88-vdW": [11.2, 12.3, 13.1], "HSE06-D3(BJ)": [12.3, "at once", "at once"], "ωB97M-V": [12.0, 12.9, "at once"]}}}, "fastest_reaction_by_r²SCAN+rVV10_at_250_C": {"equation": "Ru(tmm)(CO)₃ → Ru(tmm)(CO)₂* + CO", "doubts": ["Some of these results are doubtful; see the notes after them."], "sort": "loss of its CO to the gas", "lengths_at_its_top_Å": {"Ru–C, parting": 3.16, "Ru–O, forming": 3.0}, "barrier_eV": {"r²SCAN+rVV10": 1.87, "rev-vdW-DF2": 1.88, "optB88-vdW": 1.75, "HSE06-D3(BJ)": 1.83, "ωB97M-V": 1.63, "spread": "0.25 eV (13%)"}, "top_eV": {"r²SCAN+rVV10": 1.37, "rev-vdW-DF2": 1.49, "optB88-vdW": 1.16, "HSE06-D3(BJ)": 1.33, "ωB97M-V": 1.1, "spread": "0.39 eV (28%)"}, "reaction_energy_with_the_by_product_in_the_gas_eV": {"r²SCAN+rVV10": 1.14, "rev-vdW-DF2": 1.25, "optB88-vdW": 0.99, "HSE06-D3(BJ)": 1.09, "ωB97M-V": 0.81, "spread": "0.44 eV (39%)"}, "vibrations": "calculated", "log10_prefactor_per_second_at_250_C": 13.2, "notes_on_the_results": {"doubts": ["Its saddle is that of one stage of the reaction, and wasn't joined to the reactants and the product, so a higher one may lie on the way."]}}, "log10_rate_of_the_fastest_reaction_per_site_per_second": {"r²SCAN+rVV10": [-16.9, -13.7, -11.4], "rev-vdW-DF2": [-18.3, -14.8, -12.4], "optB88-vdW": [-14.5, -11.7, -9.7], "HSE06-D3(BJ)": [-16.4, -13.3, -11.1], "ωB97M-V": [-13.7, -11.1, -9.2], "spread": [4.6, 3.7, 3.2]}, "other_reactions": [{"equation": "O–H* + Ru(tmm)(CO)₃ → O–Ru(CO)₃(tmm·H)*", "doubts": ["Some of these results are doubtful; see the notes after them."], "r²SCAN+rVV10": {"top_eV": 1.46, "reaction_energy_eV": 0.04}, "notes_on_the_results": {"doubts": ["At 250 °C its product mostly falls back.", "Its reaction energy is that of a lower form of the product, to which no way was calculated."]}}]}}, "co_reactant_on_the_clean_surface": {"Ru(0001)": {"cell": "1.01 nm², 64 atoms before the gas, 3×3 k-points and 510 eV", "doubts": ["Some of these results are doubtful; see the notes after them."], "whole_molecule": {"held_by": "2 bonds between its H and the face's Ru", "shortest_distances_Å": {"its H to the face's Ru": 1.7}, "its_most_stretched_bond": "H–H, by 28%", "bader_charge_of_the_bound_molecule_e": -0.07, "binding_energy_eV": {"r²SCAN+rVV10": -0.68, "rev-vdW-DF2": -0.51, "optB88-vdW": -0.43, "spread": "0.25 eV (37%)"}, "vibrations": "calculated", "desorption": {"log10_prefactor_per_second_at_250_C": 14.7, "log10_rate_constant_per_second": {"r²SCAN+rVV10": [7.1, 8.5, 9.5], "rev-vdW-DF2": [9.1, 10.2, 10.9], "optB88-vdW": [10.1, 11.0, 11.6], "spread": [3.0, 2.5, 2.1]}}}, "fastest_reaction_by_r²SCAN+rVV10_at_250_C": {"equation": "H₂ → H* + H*", "doubts": ["Some of these results are doubtful; see the notes after them."], "sort": "scission of its H–H bond", "lengths_at_its_top_Å": {"H–H, parting": 1.17}, "bader_charge_of_the_gas's_atoms_at_its_end_e": -0.56, "barrier_eV": {"r²SCAN+rVV10": 0.02, "rev-vdW-DF2": 0.03, "optB88-vdW": 0.04, "spread": "0.02 eV"}, "top_eV": {"r²SCAN+rVV10": -0.66, "rev-vdW-DF2": -0.48, "optB88-vdW": -0.38, "spread": "0.28 eV (42%)"}, "reaction_energy_eV": {"r²SCAN+rVV10": -1.38, "rev-vdW-DF2": -1.17, "optB88-vdW": -1.04, "spread": "0.34 eV (25%)"}, "vibrations": "calculated", "notes_on_the_results": {"doubts": ["By r²SCAN+rVV10 at 250 °C its H could return within a second, so its rate holds only if that H is carried off."]}}, "log10_rate_of_the_fastest_reaction_per_site_per_second": {"r²SCAN+rVV10": [6.3, 6.2, 6.2], "rev-vdW-DF2": [6.3, 6.2, 6.2], "optB88-vdW": [6.3, 6.2, 6.2], "spread": [0.0, 0.0, 0.0]}, "notes_on_the_results": {"doubts": ["The bound molecule has a bond far longer than in the gas (H–H, by 28%), so it's only loosely called whole."]}}}, "comparison": {"about": "These are calculated steps on ideal slabs, and no forecast of whether or where a film grows, even where the methods agree. A rule that we built on such steps called 22 of 50 published cases of selective deposition rightly (44%), where always saying “no selectivity” gets 25. What follows comes from the same states as the rates above. The precursor's uptake is how often an empty site gains it for at least a second. Where the bound molecule stays that long, every collision is assumed to count, less any that a calculated saddle before that state turns back. Otherwise it's the collisions times the chance of its likeliest reaction that leaves its central atom there. It has a range where a product can fall back or carry that atom off, or where the whole molecule, if it ignored its neighbours, would fill most sites but leaves within a second, as the further step that uses that state up takes a second or no time. Where r²SCAN+rVV10 has a by-product leave within that second, its calculated exit is the further step, and gives no range.", "log10_of_the_precursor's_uptake_on_Ru(0001)_over_that_on_hydroxylated SiC": {"r²SCAN+rVV10": [21.2, 17.8, 15.6], "rev-vdW-DF2": [22.6, 19.0, 16.5], "optB88-vdW": [18.7, 15.8, 13.9], "spread": [3.9, 3.2, 2.6]}, "at_250_C": "By r²SCAN+rVV10, on Ru(0001) the precursor binds by 4.2 eV and stays, and is assumed to be taken up at every collision, which is an upper limit, as any barrier on its way in is left out. On Ru(0001) its bound state already has a bond far longer than in the gas, and so is partly reacted. On hydroxylated SiC the precursor is taken up by reacting (Ru(tmm)(CO)₃ → Ru(tmm)(CO)₂* + CO), at under 10^-10 s⁻¹. On hydroxylated SiC part of that reaction's way has no calculated top, so the rate may be too high. Its calculated uptake is at least tenfold faster on Ru(0001) by all 3 methods."}}